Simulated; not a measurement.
{"formula": "Rh5Zn6Ga", "space_group": "Immm", "property": "plasma frequency and Fermi velocity", "method": {"name": "r²SCAN", "program": "The DFT code and BoltzTraP2 26.3.1", "known_error": "In our tests on 28 metals, its plasma frequencies missed the measured ones by 13% in the median and were mostly too high, most of all in the magnets Fe and FeSn, at 1.7 and 2.6 times the measured."}, "notes": ["BoltzTraP2 interpolated the bands from 1455 irreducible k-points. The sums over the Fermi surface are at 300 K, without spin–orbit coupling. The plasma frequency is Drude's, unscreened. All electrons are taken to have one mean free path λ, which isn't calculated. Correlations that make electrons heavier are left out."], "values": {"plasma_frequency_eV": 4.23, "rms_fermi_velocity_1e5_m_per_s": 6.37, "resistivity_times_mean_free_path_1e-16_ohm_m2": 19.1, "lowest_plasma_frequency_eV": 3.54, "highest_plasma_frequency_eV": 4.93, "resistivity_times_mean_free_path_along_best_axis_1e-16_ohm_m2": 15.1, "resistivity_times_mean_free_path_along_worst_axis_1e-16_ohm_m2": 25.6}, "structure": {"cell": {"a": 4.151, "b": 6.3, "c": 12.401}, "sites": [["Rh", "2a", 0, 0, 0], ["Rh", "4i", 0, 0, 0.3534], ["Rh", "4j", 0.5, 0, 0.1717], ["Zn", "4h", 0, 0.2774, 0.5], ["Zn", "8l", 0, 0.2362, 0.1735], ["Ga", "2d", 0.5, 0, 0.5]], "relaxed_in": "r²SCAN", "starting_structure": "a calculated one from the Alexandria database"}, "ground_state": {"method": "r²SCAN", "program": "dft", "energy_above_hull_meV_per_atom": 73, "magnetic_order": "none"}, "notes_on_the_results": {"notes": ["The plasma frequency is 4.93 eV along a, 4.10 along b and 3.54 along c, with a root mean square of 4.23. On their own k-mesh, these sums have 0.23 states per eV and atom at the Fermi level.", "The resistivity times λ is 15.1 × 10⁻¹⁶ Ω m² along a, 19.3 along b and 25.6 along c, with a harmonic mean of 19.1."]}, "run_times": {"this_property": ["r²SCAN single point with band energies, 8 runs (12 atoms, 320 k-points): from 8 s (bands at 210 k-points) to 24 s (bands at 320 k-points) on 16 vCPUs (AMD EPYC), summing to 2.2 min.", "BoltzTraP2, band interpolation and Boltzmann transport, 4 runs (12 atoms, 6 bands): from 6 s (93 irreducible k-points) to 17 s (1,455 irreducible k-points) on 4 vCPUs (AMD EPYC), summing to 40 s.", "Together these used 38 vCPU-minutes."]}}